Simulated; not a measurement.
{"material": "amorphous SiO₂/largely crystalline HfO₂ with an oxide layer of 75% Yb and 25% Ti", "family": "dipole layers between amorphous silica and largely crystalline hafnia", "design": {"dopant": "Ti", "codopant": "Yb", "share": 75}, "added_cations_1e14_per_cm2": {"Ti": 1.81, "Yb": 5.44}, "method": "Learned potentials made this structure. NEP89 quenched the two films, and PET-MAD relaxed them, and then, with every mass set to 25 u, melted the middle of the stack at 5000 K, held it at 3200 K for 4.5 ps, cooled it to 1400 K in 9 ps and then to 100 K, and relaxed it. r²SCAN in VASP at 420 eV (PAW, Γ point, dipole correction) then relaxed it for up to 12 steps, towards 0.12 eV/Å. Atoms tagged 0 stayed where the potentials put them, and those tagged 2 moved as one body. A threshold shift is the vacuum step of a blank, which is the same stack with a layer of HfO₂, less this stack's. The learned potential is poor for open 4f shells, so it melted Lu in place of Yb, and only the DFT relaxation tells the two apart. There Yb is trivalent, with its 4f electrons held in the core, so their levels are left out of the gap. Our DFT code has no PAW file of Eu, Gd or Yb with 4f in the core, so VASP calculated these cells. The undoped ones are our DFT code's.", "check_against_measurements": "This method missed its check: for six elements, differences between mean shifts were 0.32 V off, where 0.25 was allowed and predicting no change gives 0.44. That supports a large change's direction, and not its size. The other quantities are unchecked. Measured with Ti alone, in other stacks: about +0.25 V for 1 nm of its oxide (Maeng et al., Applied Physics Letters 96, 082905, 2010). No measured shift was compared for Yb.", "limits": "There is no silicon channel, gate metal or fixed charge, and the layer was put at the interface by hand. The potentials have no explicit long-range electrostatics. PET-MAD's energies favour large dipoles more than r²SCAN's do, so it probably exaggerates differences between layers. The slab's free faces can set its gap. The melt's height is fixed by an assumed volume for each oxide, which the added thickness mostly repeats.", "note": "This is one small glass. Its step scatters from glass to glass by 0.6 to 1.2 V, depending on the layer, so only the mean of many is a prediction. A state's shares are of its weight inside VASP's PAW spheres, and another division would give other shares.", "zero_of_the_shifts": "The blank only adds HfO₂ to HfO₂, which should shift nothing, yet its vacuum step lies 0.26 ± 0.05 V from that of the stack with no layer, for an unknown cause. So the zero of these shifts is unsure by about that much, and those from the blank were mostly more negative than the measured ones. This layer's mean shift is negative from the blank and positive from the stack with no layer, so the calculation doesn't show which way it moves a threshold.", "threshold_shift_of_all_cells_V": {"mean": -0.137, "standard_error": 0.068, "cells": 126, "mean_from_the_stack_with_no_layer": 0.123}, "r2SCAN": {"vacuum_step_hafnia_less_silica_eV": -1.769, "slab_gap_eV": 2.917, "highest_filled_state_shares": {"O": 0.89, "Si": 0.01, "Hf": 0.0, "Yb": 0.1, "Ti": 0.0}, "lowest_empty_state_shares": {"O": 0.08, "Si": 0.0, "Hf": 0.05, "Yb": 0.0, "Ti": 0.86}, "threshold_shift_V": 0.714, "largest_force_left_eV_per_angstrom": 0.34, "dopants": {"Ti": {"effective_coordination_number": 4.62, "oxygen_bond_angstrom": 1.892, "share_of_its_oxygens_on_Si": 0.1, "share_of_its_oxygens_on_Hf": 0.9}, "Yb": {"effective_coordination_number": 4.96, "oxygen_bond_angstrom": 2.195, "share_of_its_oxygens_on_Si": 0.3, "share_of_its_oxygens_on_Hf": 0.67}}, "Si_O_Si_bridges": 43, "oxygens_on_one_Si": 11, "O_O_bonds": 0}, "structure_from_the_learned_potentials": {"cell_angstrom": [10.5, 10.5, 29.0], "elements": "O Si O O O Si Si Si Si O O Si O O Si O O Si O O O Si O O O O O Si Si Si O O O O O Si O Si O Si O O O Si Si O O O Si Si O O Si O Si O O O O O O Si O O Si O O O O O O Si Hf O O Hf O Hf O Hf O O Hf O Hf O O O O O Hf Hf Hf O O Hf O O O Hf O Hf O Hf O O O O Hf Hf Hf Hf O Hf O O O Hf O O O O O Hf O Hf O O O O Hf O O O O Hf O O O O O Hf O O Yb Ti O O Yb O O O Yb O Yb Yb Ti O O Yb O O O O O", "tags": "000101101000011110101101111000110100010111000001100111101000011001010111222211211122221111112221221122221111221112222112212122111112211121222211111111111111111111111", "positions_angstrom": [[9.705, 2.914, 5.329], [5.353, 4.503, 6.74], [2.316, 9.972, 5.854], [6.406, 3.062, 10.457], [0.91, 6.389, 7.67], [4.277, 7.628, 12.59], [7.301, 0.459, 12.996], [0.956, 6.766, 6.071], [10.337, 6.429, 15.024], [6.154, 0.969, 7.936], [7.594, 1.298, 5.767], [10.492, 2.656, 8.48], [0.578, 3.699, 7.384], [7.555, 6.721, 13.243], [5.106, 2.224, 11.195], [0.953, 6.959, 9.923], [2.349, 10.106, 10.14], [9.18, 1.547, 6.106], [4.983, 10.005, 10.182], [6.654, 5.392, 6.361], [5.692, 7.848, 11.871], [3.626, 10.148, 11.125], [1.204, 1.643, 8.858], [3.717, 1.097, 11.919], [3.631, 6.187, 12.114], [6.14, 1.325, 12.248], [0.981, 3.938, 11.927], [7.882, 5.614, 7.366], [3.874, 9.891, 6.391], [2.011, 6.292, 8.856], [9.403, 7.777, 15.067], [7.09, 9.297, 13.457], [5.508, 2.968, 6.223], [5.549, 5.437, 10.517], [10.183, 0.298, 5.756], [0.75, 9.684, 6.319], [4.953, 0.424, 5.688], [7.222, 8.018, 12.328], [9.308, 1.839, 7.704], [3.989, 5.099, 10.936], [10.382, 0.16, 10.417], [4.101, 3.564, 11.665], [0.666, 5.363, 5.247], [6.073, 1.426, 6.37], [3.725, 6.947, 6.553], [9.153, 5.271, 6.522], [5.13, 4.514, 8.361], [2.805, 5.131, 9.811], [10.058, 3.812, 11.246], [10.303, 4.247, 6.063], [4.221, 5.457, 6.096], [10.101, 3.713, 9.63], [1.072, 0.087, 9.31], [8.578, 0.117, 12.09], [6.284, 4.354, 9.498], [3.804, 10.355, 7.955], [9.002, 5.103, 11.523], [2.442, 7.147, 5.617], [4.506, 8.368, 6.316], [0.769, 9.697, 7.953], [0.193, 8.203, 5.854], [9.94, 0.908, 11.815], [10.48, 5.788, 16.462], [7.91, 7.113, 8.017], [4.909, 0.551, 8.904], [3.418, 8.924, 12.151], [7.689, 4.542, 8.587], [4.441, 1.869, 9.692], [3.37, 6.848, 8.149], [5.682, 6.538, 19.103], [0.604, 1.016, 12.962], [8.354, 5.33, 13.065], [0.899, 6.589, 23.314], [0.891, 2.586, 21.746], [0.899, 5.112, 21.93], [4.397, 1.335, 23.326], [7.932, 0.754, 18.205], [3.116, 6.094, 14.957], [2.649, 5.438, 23.746], [9.714, 10.074, 18.41], [6.159, 9.011, 19.982], [4.226, 3.824, 18.001], [6.147, 3.998, 22.22], [6.149, 0.186, 23.753], [0.896, 1.331, 23.326], [7.895, 10.365, 21.932], [6.068, 1.232, 19.85], [2.638, 1.264, 19.656], [2.611, 9.08, 20.113], [9.598, 3.572, 19.954], [4.371, 2.471, 19.608], [4.332, 7.877, 19.657], [7.898, 6.587, 23.317], [4.394, 7.835, 21.739], [0.897, 10.367, 21.925], [7.793, 1.716, 16.299], [2.646, 2.628, 23.7], [7.892, 2.588, 21.74], [3.046, 6.03, 16.87], [8.106, 9.139, 15.666], [6.15, 7.878, 23.694], [7.897, 1.336, 23.324], [4.398, 10.363, 21.937], [2.647, 3.996, 22.224], [2.132, 2.727, 14.834], [4.494, 1.188, 17.926], [1.01, 8.91, 18.16], [2.783, 6.617, 19.724], [6.147, 9.25, 22.222], [9.646, 9.252, 22.21], [7.907, 2.219, 19.7], [2.316, 5.101, 18.48], [9.353, 2.425, 11.662], [4.398, 6.582, 23.321], [2.641, 7.88, 23.691], [9.64, 2.632, 23.702], [7.893, 7.838, 21.732], [2.583, 10.368, 18.154], [2.648, 3.786, 20.118], [9.648, 5.443, 23.744], [4.397, 5.111, 21.931], [7.569, 3.203, 17.897], [9.648, 7.883, 23.681], [0.814, 2.295, 19.629], [4.394, 2.584, 21.741], [2.646, 9.249, 22.216], [4.223, 4.392, 14.648], [4.295, 7.478, 14.204], [9.712, 8.685, 19.99], [4.286, 9.106, 18.056], [6.277, 4.857, 18.212], [9.649, 0.188, 23.742], [6.148, 5.436, 23.745], [9.431, 10.47, 16.212], [9.501, 2.72, 16.19], [5.983, 10.324, 18.302], [2.643, 0.186, 23.745], [0.682, 0.955, 17.971], [7.897, 5.115, 21.929], [0.9, 7.837, 21.728], [6.144, 2.629, 23.695], [9.646, 4.0, 22.225], [6.118, 3.779, 20.047], [1.089, 3.554, 18.038], [0.633, 1.42, 15.648], [6.04, 4.263, 14.856], [8.058, 5.682, 18.591], [0.509, 6.158, 19.023], [7.802, 7.511, 19.508], [7.262, 4.208, 13.476], [6.406, 5.328, 16.211], [1.331, 6.642, 14.409], [3.818, 2.422, 16.171], [6.537, 10.334, 16.34], [9.319, 6.979, 9.741], [2.203, 2.508, 12.767], [1.052, 7.736, 19.67], [2.578, 0.602, 16.3], [9.655, 1.003, 19.947], [9.6, 4.469, 17.726], [5.984, 2.628, 15.676], [9.606, 5.322, 14.052], [7.826, 1.05, 14.383], [8.135, 8.664, 17.684], [8.273, 8.045, 11.138]]}, "structure_after_r2SCAN": {"cell_angstrom": [10.5, 10.5, 29.0], "elements": "O Si O O O Si Si Si Si O O Si O O Si O O Si O O O Si O O O O O Si Si Si O O O O O Si O Si O Si O O O Si Si O O O Si Si O O Si O Si O O O O O O Si O O Si O O O O O O Si Hf O O Hf O Hf O Hf O O Hf O Hf O O O O O Hf Hf Hf O O Hf O O O Hf O Hf O Hf O O O O Hf Hf Hf Hf O Hf O O O Hf O O O O O Hf O Hf O O O O Hf O O O O Hf O O O O O Hf O O Yb Ti O O Yb O O O Yb O Yb Yb Ti O O Yb O O O O O", "tags": "000101101000011110101101111000110100010111000001100111101000011001010111222211211122221111112221221122221111221112222112212122111112211121222211111111111111111111111", "positions_angstrom": [[9.705, 2.914, 5.329], [5.353, 4.503, 6.74], [2.316, 9.972, 5.854], [6.375, 3.042, 10.424], [0.91, 6.389, 7.67], [4.232, 7.614, 12.553], [7.235, 0.448, 12.865], [0.956, 6.766, 6.071], [10.3, 6.267, 14.887], [6.154, 0.969, 7.936], [7.594, 1.298, 5.767], [10.492, 2.656, 8.48], [0.578, 3.699, 7.384], [7.506, 6.728, 13.166], [5.059, 2.23, 11.141], [0.977, 6.97, 9.935], [2.334, 10.055, 10.115], [9.18, 1.547, 6.106], [4.971, 10.021, 10.198], [6.654, 5.392, 6.361], [5.631, 7.818, 11.798], [3.59, 10.142, 11.114], [1.204, 1.643, 8.858], [3.626, 1.1, 11.885], [3.576, 6.175, 12.069], [6.036, 1.296, 12.176], [0.932, 3.971, 11.912], [7.882, 5.614, 7.366], [3.874, 9.891, 6.391], [2.011, 6.292, 8.856], [9.411, 7.638, 14.939], [7.058, 9.289, 13.342], [5.508, 2.968, 6.223], [5.537, 5.423, 10.52], [10.183, 0.298, 5.756], [0.75, 9.684, 6.319], [4.953, 0.424, 5.688], [7.166, 8.006, 12.223], [9.308, 1.839, 7.704], [3.964, 5.088, 10.896], [10.384, 0.166, 10.399], [4.058, 3.557, 11.616], [0.666, 5.363, 5.247], [6.073, 1.426, 6.37], [3.725, 6.947, 6.553], [9.153, 5.271, 6.522], [5.13, 4.514, 8.361], [2.786, 5.104, 9.772], [10.017, 3.834, 11.215], [10.303, 4.247, 6.063], [4.221, 5.457, 6.096], [10.099, 3.729, 9.607], [1.072, 0.083, 9.298], [8.485, 0.125, 11.919], [6.286, 4.354, 9.491], [3.804, 10.355, 7.955], [8.942, 5.112, 11.441], [2.442, 7.147, 5.617], [4.506, 8.368, 6.316], [0.769, 9.697, 7.953], [0.193, 8.203, 5.854], [9.872, 0.91, 11.766], [10.449, 5.591, 16.309], [7.91, 7.113, 8.017], [4.909, 0.551, 8.904], [3.39, 8.935, 12.165], [7.689, 4.542, 8.587], [4.39, 1.874, 9.653], [3.37, 6.848, 8.149], [5.578, 6.328, 18.864], [0.504, 1.0, 12.952], [8.235, 5.302, 12.954], [0.8, 6.362, 23.047], [0.792, 2.36, 21.479], [0.8, 4.885, 21.663], [4.298, 1.108, 23.059], [7.826, 0.531, 18.008], [3.067, 5.961, 14.761], [2.55, 5.212, 23.479], [9.611, 9.879, 18.193], [6.049, 8.8, 19.734], [4.127, 3.608, 17.773], [6.047, 3.771, 21.953], [6.05, -0.04, 23.485], [0.796, 1.105, 23.059], [7.796, 10.139, 21.665], [5.964, 1.014, 19.611], [2.543, 1.056, 19.386], [2.521, 8.87, 19.856], [9.494, 3.345, 19.702], [4.271, 2.25, 19.365], [4.238, 7.671, 19.4], [7.798, 6.361, 23.05], [4.294, 7.609, 21.471], [0.798, 10.14, 21.657], [7.693, 1.536, 16.112], [2.547, 2.402, 23.433], [7.793, 2.361, 21.473], [2.951, 5.797, 16.656], [8.024, 8.901, 15.514], [6.05, 7.651, 23.427], [7.797, 1.11, 23.057], [4.299, 10.136, 21.67], [2.548, 3.77, 21.957], [1.993, 2.631, 14.775], [4.4, 0.977, 17.692], [0.902, 8.695, 17.907], [2.694, 6.42, 19.451], [6.048, 9.023, 21.955], [9.547, 9.026, 21.943], [7.802, 1.999, 19.46], [2.211, 4.882, 18.262], [9.321, 2.438, 11.612], [4.298, 6.356, 23.054], [2.542, 7.654, 23.424], [9.54, 2.406, 23.435], [7.794, 7.611, 21.464], [2.476, 10.147, 17.899], [2.567, 3.572, 19.876], [9.549, 5.216, 23.477], [4.297, 4.885, 21.664], [7.432, 2.99, 17.678], [9.548, 7.656, 23.414], [0.718, 2.06, 19.382], [4.294, 2.357, 21.474], [2.546, 9.022, 21.949], [4.075, 4.22, 14.417], [4.258, 7.412, 14.164], [9.603, 8.494, 19.749], [4.192, 8.907, 17.813], [6.164, 4.65, 17.989], [9.549, -0.038, 23.475], [6.048, 5.21, 23.478], [9.301, 10.278, 16.0], [9.415, 2.505, 16.067], [5.876, 10.123, 18.066], [2.543, -0.041, 23.478], [0.588, 0.717, 17.757], [7.797, 4.888, 21.662], [0.8, 7.61, 21.46], [6.045, 2.402, 23.428], [9.546, 3.773, 21.958], [6.007, 3.56, 19.803], [1.001, 3.331, 17.828], [0.523, 1.222, 15.41], [5.895, 4.089, 14.652], [7.938, 5.464, 18.337], [0.413, 5.908, 18.83], [7.691, 7.285, 19.269], [7.106, 4.188, 13.263], [6.253, 5.165, 16.011], [1.275, 6.461, 14.224], [3.731, 2.199, 15.971], [6.482, 10.163, 16.103], [9.346, 7.012, 9.68], [2.161, 2.532, 12.72], [0.954, 7.519, 19.422], [2.467, 0.39, 16.066], [9.556, 0.794, 19.713], [9.508, 4.245, 17.52], [5.866, 2.454, 15.485], [9.46, 5.193, 13.967], [7.795, 1.135, 14.177], [8.02, 8.455, 17.486], [8.219, 8.03, 11.041]]}, "run_times": ["melt and quench of 2 cells with the learned potential PET-MAD, 64 runs (165 atoms): 2,220 to 6,643 s each on 4 vCPUs (AMD EPYC, Intel Xeon).", "r²SCAN relaxation in VASP, 127 runs (165 atoms): 1,233 to 15,288 s each on 16 vCPUs (AMD EPYC, Intel Xeon).", "HSE06 single point in VASP, 4 runs (165 atoms): 1,239 to 1,842 s each on 16 vCPUs (AMD EPYC, Intel Xeon)."]}